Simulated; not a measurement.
{"material": "amorphous SiO₂/largely crystalline HfO₂ with an oxide layer of 75% W and 25% Mo", "family": "dipole layers between amorphous silica and largely crystalline hafnia", "design": {"dopant": "W", "codopant": "Mo", "share": 25}, "added_cations_1e14_per_cm2": {"Mo": 1.81, "W": 5.44}, "method": "Learned potentials made this structure. NEP89 quenched the two films, and PET-MAD relaxed them, and then, with every mass set to 25 u, melted the middle of the stack at 5000 K, held it at 3200 K for 4.5 ps, cooled it to 1400 K in 9 ps and then to 100 K, and relaxed it. r²SCAN at 500 eV (PAW, Γ point, dipole correction) then relaxed it for up to 12 steps, towards 0.12 eV/Å. Atoms tagged 0 stayed where the potentials put them, and those tagged 2 moved as one body. The undoped stacks' and crystalline oxides' values were calculated beforehand in the DFT code, with the same PAW files. A threshold shift is the vacuum step of a blank, which is the same stack with a layer of HfO₂, less this stack's.", "check_against_measurements": "This method missed its check: for six elements, differences between mean shifts were 0.32 V off, where 0.25 was allowed and predicting no change gives 0.44. That supports a large change's direction, and not its size. The other quantities are unchecked. No measured shift was compared for Mo. No measured shift was compared for W.", "limits": "There is no silicon channel, gate metal or fixed charge, and the layer was put at the interface by hand. The potentials have no explicit long-range electrostatics. PET-MAD's energies favour large dipoles more than r²SCAN's do, so it probably exaggerates differences between layers. The slab's free faces can set its gap. The melt's height is fixed by an assumed volume for each oxide, which the added thickness mostly repeats.", "note": "This is one small glass. Its step scatters from glass to glass by 0.6 to 1.2 V, depending on the layer, so only the mean of many is a prediction. A state's shares are as the DFT code divides it among the atoms, and another division would give other shares.", "zero_of_the_shifts": "The blank only adds HfO₂ to HfO₂, which should shift nothing, yet its vacuum step lies 0.26 ± 0.05 V from that of the stack with no layer, for an unknown cause. So the zero of these shifts is unsure by about that much, and those from the blank were mostly more negative than the measured ones. This layer's mean shift is negative from the blank and positive from the stack with no layer, so the calculation doesn't show which way it moves a threshold.", "threshold_shift_of_all_cells_V": {"mean": -0.197, "standard_error": 0.074, "cells": 125, "mean_from_the_stack_with_no_layer": 0.069}, "r2SCAN": {"vacuum_step_hafnia_less_silica_eV": -0.729, "slab_gap_eV": 2.624, "highest_filled_state_shares": {"Si": 0.0, "O": 0.94, "Hf": 0.04, "W": 0.02, "Mo": 0.0}, "lowest_empty_state_shares": {"Si": 0.0, "O": 0.37, "Hf": 0.03, "W": 0.56, "Mo": 0.04}, "threshold_shift_V": -0.799, "largest_force_left_eV_per_angstrom": 0.368, "dopants": {"Mo": {"effective_coordination_number": 3.47, "oxygen_bond_angstrom": 1.742, "share_of_its_oxygens_on_Si": 0.12, "share_of_its_oxygens_on_Hf": 0.0}, "W": {"effective_coordination_number": 4.65, "oxygen_bond_angstrom": 1.839, "share_of_its_oxygens_on_Si": 0.04, "share_of_its_oxygens_on_Hf": 0.62}}, "Si_O_Si_bridges": 47, "oxygens_on_one_Si": 2, "O_O_bonds": 0}, "structure_from_the_learned_potentials": {"cell_angstrom": [10.5, 10.5, 31.0], "elements": "Si O O O O O O O O O Si O Si O O Si Si Si O O O O Si O O O O O Si O O Si O O O Si Si O O O O O O O O Si O Si O O Si Si Si O Si Si Si Si O O Si O O Si O O O Si O O Si O O O Hf Hf Hf O O Hf Hf O O O O Hf O O O Hf O O Hf O O O Hf O O Hf Hf Hf O Hf O O O O Hf O Hf O O O Hf Hf O O O O Hf O Hf O Hf O O O O Hf O O O O O O O Hf O O O O Hf Hf O O O O O O W O W O O W W Mo O O O O O O O W O O O O O O O Mo W O", "tags": "10111111100010110000100100100100111111000100100010111111100011001100011121121111111122221112121212122121122122222111212221212212122211211121122211111111111111111111111111111111", "positions_angstrom": [[6.793, 4.29, 11.598], [1.604, 3.578, 8.737], [9.107, 1.725, 9.474], [10.313, 3.835, 10.568], [7.389, 5.688, 12.184], [8.13, 9.916, 10.164], [6.755, 0.594, 12.218], [5.814, 4.66, 10.367], [5.58, 9.346, 10.571], [5.848, 6.997, 9.1], [1.526, 3.075, 7.204], [8.261, 9.441, 5.472], [9.334, 2.587, 10.794], [1.726, 1.472, 7.138], [9.636, 7.14, 12.177], [0.398, 8.06, 11.789], [8.939, 3.014, 6.119], [4.393, 4.19, 7.146], [9.164, 0.213, 7.596], [5.529, 4.785, 6.087], [3.958, 0.795, 10.764], [5.599, 0.946, 6.301], [9.341, 0.075, 5.978], [0.366, 9.553, 12.468], [7.541, 5.536, 7.657], [2.897, 3.779, 6.54], [7.95, 3.281, 11.162], [0.413, 10.182, 5.716], [8.28, 0.438, 8.916], [1.742, 7.194, 12.133], [4.138, 5.215, 8.378], [7.196, 8.347, 6.105], [1.368, 5.986, 9.776], [7.38, 8.371, 12.067], [1.01, 0.341, 10.234], [0.631, 0.533, 11.823], [1.428, 9.415, 9.556], [6.013, 3.328, 12.649], [1.435, 9.415, 7.956], [3.192, 10.084, 6.068], [8.231, 4.339, 5.415], [9.903, 1.577, 11.946], [5.116, 2.912, 7.841], [6.744, 0.899, 8.631], [8.259, 6.828, 9.958], [7.1, 5.345, 6.097], [7.702, 2.66, 7.142], [7.386, 6.855, 8.601], [2.938, 9.037, 10.047], [7.171, 6.848, 5.417], [1.222, 4.377, 10.059], [4.912, 5.81, 9.664], [3.449, 0.687, 12.297], [6.755, 1.776, 14.619], [4.273, 9.939, 9.877], [8.139, 7.005, 11.586], [6.96, 9.732, 11.301], [1.708, 10.411, 6.7], [7.702, 8.119, 7.634], [9.097, 1.572, 5.327], [6.093, 1.793, 13.14], [4.499, 1.397, 13.367], [4.488, 10.1, 8.297], [6.295, 1.896, 7.439], [0.39, 8.363, 10.183], [1.95, 1.222, 12.489], [5.653, 8.899, 6.122], [4.717, 10.113, 6.688], [10.487, 3.394, 6.63], [2.266, 4.483, 11.352], [2.376, 6.129, 11.093], [3.911, 6.465, 10.746], [4.761, 5.961, 25.673], [3.854, 5.839, 21.841], [5.237, 5.763, 20.253], [6.199, 9.464, 24.146], [10.425, 2.454, 20.242], [0.722, 7.689, 16.11], [8.97, 2.528, 21.676], [7.801, 0.719, 21.547], [2.726, 7.453, 21.364], [1.188, 2.471, 21.99], [6.494, 2.473, 22.047], [9.121, 6.022, 21.58], [2.319, 5.963, 25.622], [0.949, 2.463, 24.141], [10.011, 9.463, 25.673], [5.085, 0.714, 23.855], [6.434, 9.311, 21.798], [5.269, 2.535, 20.408], [9.213, 0.662, 20.048], [10.334, 7.713, 23.858], [5.107, 9.553, 20.112], [5.086, 7.712, 23.86], [4.545, 7.646, 20.228], [10.335, 4.214, 23.857], [0.272, 5.93, 20.169], [2.319, 2.463, 25.614], [9.208, 4.206, 19.727], [8.865, 4.211, 25.25], [6.202, 2.463, 24.151], [7.929, 4.31, 21.537], [10.011, 5.962, 25.673], [7.926, 7.684, 21.562], [1.027, 9.882, 22.022], [5.085, 4.212, 23.859], [2.36, 0.71, 23.659], [5.216, 2.215, 18.048], [0.95, 5.964, 24.147], [2.319, 9.466, 25.62], [3.613, 4.21, 25.247], [7.57, 2.466, 25.629], [7.613, 4.208, 23.666], [3.79, 2.424, 21.871], [2.616, 4.182, 21.535], [8.749, 4.844, 17.854], [7.612, 0.718, 23.666], [6.522, 5.935, 22.033], [7.612, 7.712, 23.665], [4.76, 9.462, 25.67], [3.613, 0.711, 25.244], [2.139, 6.549, 19.718], [6.199, 5.962, 24.149], [4.02, 4.1, 20.013], [3.614, 7.711, 25.248], [7.57, 9.466, 25.62], [6.326, 8.816, 18.456], [2.363, 4.214, 23.66], [7.09, 6.802, 19.85], [8.864, 7.712, 25.249], [10.013, 2.461, 25.67], [10.334, 0.712, 23.855], [9.592, 6.55, 18.586], [3.828, 1.08, 19.758], [4.76, 2.46, 25.673], [9.04, 9.522, 21.914], [2.526, 4.155, 17.087], [2.535, 0.813, 21.572], [7.57, 5.964, 25.622], [2.213, 1.522, 17.427], [1.292, 5.834, 22.049], [2.362, 7.712, 23.664], [0.95, 9.463, 24.145], [8.865, 0.712, 25.249], [5.397, 8.846, 15.017], [0.461, 7.935, 20.798], [8.707, 8.627, 19.774], [0.177, 10.38, 15.799], [3.506, 9.526, 21.391], [3.568, 9.701, 12.984], [6.47, 2.088, 16.458], [8.674, 8.747, 16.997], [3.796, 0.91, 17.838], [0.807, 2.494, 15.288], [10.361, 2.409, 18.079], [4.146, 4.998, 16.692], [7.765, 7.789, 18.312], [4.137, 9.932, 14.792], [10.327, 4.643, 16.656], [4.912, 5.73, 18.123], [4.639, 0.903, 16.071], [3.862, 6.218, 15.542], [5.172, 3.753, 15.914], [2.82, 9.404, 15.693], [6.358, 0.754, 20.125], [0.922, 3.18, 16.832], [0.449, 9.355, 18.624], [7.253, 0.717, 17.072], [7.626, 3.363, 16.942], [7.439, 6.285, 17.29], [6.588, 4.104, 20.03], [1.147, 0.746, 20.067], [1.22, 4.055, 20.015], [0.016, 9.047, 16.824], [10.425, 9.676, 20.457], [3.908, 9.692, 18.189]]}, "structure_after_r2SCAN": {"cell_angstrom": [10.5, 10.5, 31.0], "elements": "Si O O O O O O O O O Si O Si O O Si Si Si O O O O Si O O O O O Si O O Si O O O Si Si O O O O O O O O Si O Si O O Si Si Si O Si Si Si Si O O Si O O Si O O O Si O O Si O O O Hf Hf Hf O O Hf Hf O O O O Hf O O O Hf O O Hf O O O Hf O O Hf Hf Hf O Hf O O O O Hf O Hf O O O Hf Hf O O O O Hf O Hf O Hf O O O O Hf O O O O O O O Hf O O O O Hf Hf O O O O O O W O W O O W W Mo O O O O O O O W O O O O O O O Mo W O", "tags": "10111111100010110000100100100100111111000100100010111111100011001100011121121111111122221112121212122121122122222111212221212212122211211121122211111111111111111111111111111111", "positions_angstrom": [[6.829, 4.281, 11.627], [1.604, 3.578, 8.737], [9.123, 1.709, 9.467], [10.411, 3.728, 10.664], [7.405, 5.688, 12.197], [8.119, 9.875, 10.117], [6.722, 0.594, 12.092], [5.76, 4.648, 10.458], [5.544, 9.301, 10.56], [5.848, 6.997, 9.1], [1.526, 3.075, 7.204], [8.261, 9.441, 5.472], [9.331, 2.557, 10.798], [1.726, 1.472, 7.138], [9.643, 7.096, 12.178], [0.4, 8.019, 11.787], [8.939, 3.014, 6.119], [4.393, 4.19, 7.146], [9.164, 0.213, 7.596], [5.529, 4.785, 6.087], [3.866, 0.752, 10.715], [5.599, 0.946, 6.301], [9.341, 0.075, 5.978], [0.346, 9.505, 12.471], [7.541, 5.536, 7.657], [2.897, 3.779, 6.54], [7.972, 3.353, 11.012], [0.413, 10.182, 5.716], [8.28, 0.438, 8.916], [1.75, 7.165, 12.148], [4.138, 5.215, 8.378], [7.196, 8.347, 6.105], [1.343, 5.941, 9.824], [7.398, 8.367, 12.028], [0.972, 0.293, 10.241], [0.585, 0.489, 11.829], [1.41, 9.38, 9.555], [6.283, 3.298, 12.801], [1.435, 9.415, 7.956], [3.192, 10.084, 6.068], [8.231, 4.339, 5.415], [9.824, 1.501, 11.948], [5.116, 2.912, 7.841], [6.744, 0.899, 8.631], [8.264, 6.804, 9.952], [7.1, 5.345, 6.097], [7.702, 2.66, 7.142], [7.386, 6.855, 8.601], [2.916, 8.974, 10.02], [7.171, 6.848, 5.417], [1.265, 4.327, 10.096], [4.916, 5.801, 9.676], [3.413, 0.72, 12.28], [6.591, 1.303, 14.578], [4.236, 9.903, 9.868], [8.147, 6.994, 11.581], [6.94, 9.704, 11.246], [1.708, 10.411, 6.7], [7.702, 8.119, 7.634], [9.097, 1.572, 5.327], [6.053, 1.719, 13.096], [4.438, 1.602, 13.141], [4.488, 10.1, 8.297], [6.295, 1.896, 7.439], [0.384, 8.312, 10.18], [1.89, 1.192, 12.492], [5.653, 8.899, 6.122], [4.717, 10.113, 6.688], [10.487, 3.394, 6.63], [2.345, 4.459, 11.352], [2.391, 6.106, 11.103], [3.903, 6.49, 10.726], [4.584, 4.996, 25.653], [3.673, 4.892, 21.777], [5.046, 4.826, 20.189], [6.023, 8.499, 24.127], [10.267, 1.495, 20.262], [0.838, 6.388, 16.513], [8.794, 1.558, 21.683], [7.631, -0.228, 21.537], [2.541, 6.502, 21.349], [1.032, 1.506, 21.978], [6.313, 1.553, 21.997], [8.919, 5.039, 21.584], [2.143, 4.998, 25.602], [0.773, 1.498, 24.122], [9.835, 8.498, 25.653], [4.908, -0.251, 23.836], [6.242, 8.325, 21.766], [5.104, 1.574, 20.342], [9.056, -0.296, 20.062], [10.157, 6.748, 23.839], [4.952, 8.577, 20.123], [4.909, 6.747, 23.84], [4.337, 6.698, 20.163], [10.159, 3.249, 23.837], [0.076, 4.962, 20.168], [2.143, 1.499, 25.595], [9.052, 3.237, 19.764], [8.689, 3.247, 25.23], [6.026, 1.498, 24.132], [7.73, 3.337, 21.523], [9.835, 4.998, 25.653], [7.773, 6.716, 21.542], [0.881, 8.881, 22.015], [4.908, 3.247, 23.839], [2.184, -0.254, 23.64], [5.079, 1.142, 18.026], [0.774, 4.999, 24.127], [2.143, 8.502, 25.6], [3.436, 3.246, 25.228], [7.394, 1.501, 25.609], [7.436, 3.244, 23.646], [3.634, 1.446, 21.819], [2.459, 3.212, 21.525], [8.396, 3.942, 17.978], [7.436, -0.246, 23.646], [6.336, 4.964, 21.985], [7.435, 6.748, 23.645], [4.584, 8.497, 25.651], [3.437, -0.254, 25.225], [1.88, 5.71, 19.694], [6.023, 4.997, 24.129], [3.854, 3.137, 19.984], [3.438, 6.746, 25.229], [7.393, 8.502, 25.6], [6.126, 7.959, 18.36], [2.186, 3.25, 23.641], [6.892, 5.906, 19.803], [8.688, 6.748, 25.229], [9.837, 1.497, 25.65], [10.157, -0.252, 23.835], [9.355, 5.606, 18.618], [3.66, 0.08, 19.705], [4.584, 1.496, 25.654], [8.848, 8.573, 21.928], [2.162, 3.301, 16.891], [2.38, -0.154, 21.56], [7.394, 4.999, 25.602], [2.052, 0.657, 17.327], [1.128, 4.875, 22.023], [2.186, 6.748, 23.645], [0.773, 8.498, 24.125], [8.689, -0.252, 25.23], [5.66, 8.312, 14.338], [0.13, 6.95, 20.87], [8.471, 7.745, 19.74], [0.562, 9.0, 15.886], [3.354, 8.573, 21.38], [3.549, 9.708, 12.916], [6.267, 1.189, 16.414], [8.648, 7.709, 16.953], [3.577, -0.062, 17.79], [0.361, 1.462, 15.311], [10.235, 1.369, 18.141], [3.844, 4.087, 16.633], [7.566, 6.925, 18.261], [4.188, 9.076, 14.576], [9.907, 3.606, 16.732], [4.602, 4.808, 18.08], [4.422, -0.086, 15.98], [3.77, 5.252, 15.405], [4.876, 2.774, 16.003], [3.134, 7.922, 15.16], [6.193, -0.214, 20.123], [0.6, 2.216, 16.807], [0.345, 8.327, 18.711], [7.063, -0.275, 16.739], [7.395, 2.365, 17.11], [7.175, 5.413, 17.279], [6.439, 3.167, 19.929], [0.984, -0.235, 20.08], [1.067, 3.104, 20.012], [0.045, 7.803, 16.96], [10.24, 8.706, 20.489], [3.558, 8.715, 18.043]]}, "run_times": ["melt and quench of 2 cells with the learned potential PET-MAD, 64 runs (176 atoms): 2,081 to 5,469 s each on 4 vCPUs (AMD EPYC, Intel Xeon).", "r²SCAN relaxation, 127 runs (176 atoms): 154 to 815 s each on 16 vCPUs (AMD EPYC, Intel Xeon).", "HSE06 single point, 4 runs (176 atoms): 682 to 804 s each on 16 vCPUs (AMD EPYC, Intel Xeon)."]}